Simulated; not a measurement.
{"formula": "CsInCl3", "space_group": "I4/m", "property": "the gap and the moments in a hybrid functional", "method": {"name": "a hybrid functional, starting from the crystal as relaxed in r²SCAN+rVV10", "program": "dft", "settings": {"hybrid": "B3LYP"}, "run_in": "B3LYP", "as_run": ["The DFT code calculated the crystal as relaxed in r²SCAN+rVV10, with no atom moved, in B3LYP, which has 20% exact exchange at every range, with parameters fitted to molecules."], "in_general": "Bands and any moments are made self-consistent in the hybrid from the ground state's magnetic order, with atoms held and without spin–orbit coupling. The less a crystal screens, the more exact exchange it needs. In our tests against 125 nonmagnetic solids' measured gaps, HSE06 was mostly nearer where PBE0 gave under 5 eV, which averaged 0.5 too wide. PBE0 was nearer above. Beyond 6.5 eV both fell short. The DFT code gives the levels and the moments, and our own scripts find the band edges among them."}, "notes": ["The DFT code calculated the crystal as relaxed in r²SCAN+rVV10, with no atom moved, in B3LYP, which has 20% exact exchange at every range, with parameters fitted to molecules."], "structure": {"cell": {"a": 16.86, "c": 10.983}, "sites": [["Cs", "4d", 0, 0.5, 0.25], ["Cs", "16i", 0.1095, 0.2113, 0.2206], ["In", "2a", 0, 0, 0], ["In", "2b", 0, 0, 0.5], ["In", "8h", 0.0915, 0.6927, 0], ["In", "8h", 0.2451, 0.4165, 0], ["Cl", "4e", 0, 0, 0.2704], ["Cl", "8h", 0.048, 0.8358, 0], ["Cl", "8h", 0.0513, 0.3523, 0], ["Cl", "8h", 0.1368, 0.5521, 0], ["Cl", "8h", 0.2349, 0.7394, 0], ["Cl", "8h", 0.3631, 0.5619, 0], ["Cl", "16i", 0.0929, 0.698, 0.2328]], "relaxed_in": "r²SCAN+rVV10", "starting_structure": "a calculated one from the Open Quantum Materials Database"}, "values": {"band_gap_by_B3LYP_in_eV": 2.97}, "notes_on_the_results": {"notes": ["Band gap (B3LYP): 2.97 eV, indirect, from the zone-boundary point k = (0.5, 0.5, 0) to the zone-boundary point k = (0.5, 0, 0.5). The least direct gap is 3.09 eV, at the zone-boundary point k = (0.5, 0, 0.5). r²SCAN+rVV10's own gap is 2.09 eV, and its least direct gap is 2.20 eV. Here k is in the reciprocal axes of the conventional cell."]}, "run_times": {"this_calculation": ["B3LYP single point with band energies (50 atoms, 3 k-points, bands at 4 k-points): 89 s on 32 vCPUs (AMD EPYC)."]}}